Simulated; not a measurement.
{"formula": "Sr2PdPt3Al4", "space_group": "P-4m2", "property": "plasma frequency and Fermi velocity", "method": {"name": "r²SCAN", "program": "The DFT code and BoltzTraP2 26.3.1", "known_error": "In our tests on 28 metals, its plasma frequencies missed the measured ones by 13% in the median and were mostly too high, most of all in the magnets Fe and FeSn, at 1.7 and 2.6 times the measured."}, "notes": ["BoltzTraP2 interpolated the bands from 115 irreducible k-points. The sums over the Fermi surface are at 300 K, without spin–orbit coupling. The plasma frequency is Drude's, unscreened. All electrons are taken to have one mean free path λ, which isn't calculated. Correlations that make electrons heavier are left out."], "structure": {"cell": {"a": 4.425, "c": 10.093}, "sites": [["Sr", "2g", 0, 0.5, 0.2445], ["Pd", "1a", 0, 0, 0], ["Pt", "1b", 0.5, 0.5, 0], ["Pt", "2g", 0, 0.5, 0.6288], ["Al", "1c", 0.5, 0.5, 0.5], ["Al", "1d", 0, 0, 0.5], ["Al", "2g", 0, 0.5, 0.8806]], "relaxed_in": "r²SCAN", "starting_structure": "a calculated one from the Alexandria database"}, "values": {"plasma_frequency_eV": 4.58, "rms_fermi_velocity_1e5_m_per_s": 5.91, "resistivity_times_mean_free_path_1e-16_ohm_m2": 14.5, "lowest_plasma_frequency_eV": 3.38, "highest_plasma_frequency_eV": 5.08, "resistivity_times_mean_free_path_along_best_axis_1e-16_ohm_m2": 11.4, "resistivity_times_mean_free_path_along_worst_axis_1e-16_ohm_m2": 31.8}, "ground_state": {"method": "r²SCAN", "program": "dft", "energy_above_hull_meV_per_atom": 0, "magnetic_order": "none"}, "notes_on_the_results": {"notes": ["The plasma frequency is 5.08 eV in the ab plane and 3.38 along c, with a root mean square of 4.58. On their own k-mesh, these sums have 0.45 states per eV and atom at the Fermi level.", "The resistivity times λ is 11.4 × 10⁻¹⁶ Ω m² in the ab plane and 31.8 along c, with a harmonic mean of 14.5."]}, "run_times": {"this_property": ["r²SCAN single point with band energies (10 atoms, 256 k-points, bands at 50 k-points): 32 s on 4 vCPUs (AMD EPYC).", "r²SCAN single point with band energies, 2 runs (10 atoms, 256 k-points): 17 s (bands at 115 k-points) and 26 s (bands at 320 k-points) on 16 vCPUs (AMD EPYC).", "BoltzTraP2, band interpolation and Boltzmann transport, 2 runs (10 atoms, 10 bands): 7 s (50 irreducible k-points) and 7 s (115 irreducible k-points) on 4 vCPUs (AMD EPYC).", "Together these used 15 vCPU-minutes."]}}